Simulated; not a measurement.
{"formula": "TiSnO4", "space_group": "Cm", "property": "point defect", "of": {"defect": "Fe on Sn's site", "site": ["Sn", "2a", 0.6811, 0, 0.6532]}, "method": {"name": "r²SCAN supercell at one k-point, searched from several starting structures in PBEsol, corrected for its size, and set against HSE06's band edges", "program": "VASP 6.6.1, with our DFT code for the band edges and the permittivity, and pydefect 0.10.1 for the correction", "known_error": "Twenty-nine levels of Ti to Cu, nearly all in tetrahedral semiconductors, were 0.2 eV from measured ones on average, but both in gaps of over 3.5 eV were 0.8 too high; formation energies were 0.5 eV off for Schottky and Frenkel pairs, nearly all in halides, and a like calculation of neutral oxygen vacancies was 0.8 eV off."}, "notes": ["Where Fe has a partly filled d or f shell, its levels are less sure, since r²SCAN misplaces such a shell.", "The remaining notes are on the crystal's structure and ground state.", "The gap in r²SCAN is typically 20 to 30% too narrow, by our tests."], "caution": "Some of these results are doubtful; see the notes after them.", "values": {"host_band_gap_eV": 3.67, "stable_charges": [1, 0, -1, -2], "further_charges_may_be_stable": true, "transition_levels": [{"charges": "+1/0", "above_valence_band_eV": 1.2, "below_conduction_band_eV": 2.47}, {"charges": "0/-1", "above_valence_band_eV": 1.32, "below_conduction_band_eV": 2.35}, {"charges": "-1/-2", "above_valence_band_eV": 3.01, "below_conduction_band_eV": 0.66}], "formation_energy_with_fermi_level_at_valence_band_top_eV": {"+1": -0.05, "0": 1.15, "-1": 2.47, "-2": 5.48}, "formation_energy_with_fermi_level_in_mid_gap_eV": 0.63, "growth_for_these_energies": {"favours_the_defect": "most", "chemical_potentials_from_elements_at_0_K_eV": {"Fe": -2.57, "Sn": -3.41}, "in_equilibrium_with": ["the phases into which the crystal would decompose, in its place", "O₂ gas at 1000 K and 1 bar", "solid SnO₂ from the Materials Project", "solid Fe₂O₃ from the Materials Project"]}, "unpaired_electrons": {"+1": 3, "0": 4, "-1": 5, "-2": 4}, "capture_of_a_carrier": {"charge_before": 0, "captures": "electron", "zero_phonon_line_eV": 2.35, "relaxation_energy_eV": 1.17, "mean_phonon_energy_meV": 70, "huang_rhys_factor": 16.7, "classical_barrier_to_nonradiative_capture_eV": 0.29, "emission_peak_if_radiative_eV": 1.18, "emission_width_at_300_K_eV": 0.72}}, "structure": {"cell": {"a": 9.078, "b": 6.603, "c": 7.346, "beta": 112.33}, "sites": [["Ti", "2a", 0, 0, 0], ["Ti", "2a", 0.02, 0, 0.5073], ["Ti", "2a", 0.3414, 0, 0.8175], ["Sn", "2a", 0.343, 0, 0.317], ["Sn", "2a", 0.6761, 0, 0.1499], ["Sn", "2a", 0.6811, 0, 0.6532], ["O", "2a", 0.1153, 0, 0.7772], ["O", "2a", 0.2446, 0, 0.5303], ["O", "2a", 0.4383, 0, 0.1052], ["O", "2a", 0.5667, 0, 0.8463], ["O", "2a", 0.7909, 0, 0.4534], ["O", "2a", 0.9136, 0, 0.1893], ["O", "4b", 0.0144, 0.297, 0.4802], ["O", "4b", 0.1692, 0.1922, 0.1442], ["O", "4b", 0.351, 0.3019, 0.829]], "relaxed_in": "r²SCAN", "starting_structure": "a calculated one from the Materials Project"}, "ground_state": {"method": "r²SCAN", "program": "our DFT code", "energy_above_hull_meV_per_atom": 34, "magnetic_order": "none"}, "notes_on_the_results": {"notes": ["Charges from +2 to −4 were calculated, in a supercell of 90 atoms whose images lie 9.9 Å apart. There, at one mean-value k-point, away from Γ, VASP relaxed 36 defect structures with PBEsol, and then, with r²SCAN, the best at each charge that the defect held. A relaxation stops, often at its first step in the second functional, once it is predicted to gain under 4 meV more in the first or 8 meV in the second, and that gain is counted. One that runs out of steps may have up to 50 meV left. The size correction (after Kumagai and Oba) uses a static permittivity of 19 to 59 by axis. Of three sites it is on the one that is lowest at a charge of −2, by 0.02 and 0.02 eV in PBEsol. Its other charges were started only there, and on another site its levels may differ.", "Aligned by the mean electrostatic potential, HSE06's valence-band top lies 0.76 eV below r²SCAN's, and its conduction-band bottom 0.50 eV above r²SCAN's, whose gap is 2.41 eV with the supercell's settings. These values leave out spin–orbit coupling, which hardly changes the ground state's gap. Unless it is said below, a deep level stays put while those edges move, so its depth changes by that edge's shift.", "It isn't clear whether one of its orbitals shifts with a band edge from r²SCAN to HSE06, which leaves its level (+2/+1) unsettled.", "At a charge of −2, with four unpaired electrons and 86% of the atoms' spin on one Fe, it has 6 O at 2.04 to 2.09 Å, where Sn had 6 O at 2.06 Å. At a charge of −1, with five unpaired electrons and 85% of the atoms' spin on one Fe, it has 6 O at 2.03 Å, where Sn had 6 O at 2.06 Å. At a charge of 0, with four unpaired electrons and 87% of the atoms' spin on one Fe, it has 6 O at 1.87 to 2.09 Å, where Sn had 6 O at 2.06 Å. At a charge of +1, with three unpaired electrons and 86% of the atoms' spin on one Fe, it has 6 O at 1.84 to 2.01 Å, where Sn had 6 O at 2.06 Å. At a charge of +2, with four unpaired electrons and 62% of the atoms' spin on one Fe, it has 6 O at 1.83 to 1.97 Å, where Sn had 6 O at 2.06 Å.", "These energies put the crystal 34 meV per atom above its competing phases of other formulas, so it is taken as level with them, which narrows the chemical potentials' range or fixes them.", "At a charge of 0 the defect can capture an electron from the conduction-band bottom, which frees 2.35 eV. The atoms then move, by 2.0 amu^½ Å in mass-weighted distance, and give 1.17 eV to phonons, so the emission peaks at 1.18 eV. Of that relaxation, 0.31 eV is the correction for the cell's size, mostly for the ions' polarisation beyond it. The motion and its forces are only those within the cell. By the forces that set off that motion, the phonons' mean energy is 70 meV, and so the Huang–Rhys factor is 17. That makes the band 0.68 eV wide at half its height in the cold, and 0.72 eV at 300 K. The two states' parabolas cross 0.29 eV up, which is the classical barrier to capture without light. Any error in HSE06's gap passes into these energies. Stiff modes rule the phonons' mean energy, so the Huang–Rhys factor is a lower bound. This isn't the light of a transition within Fe's own d or f shells, which wasn't calculated. The electron is taken from its band's edge, though by this method it first traps itself in this crystal, by 0.29 eV, which would lower the zero-phonon line by as much. In our tests in GaN, this method's emission peaks were 0.15 to 0.9 eV too low.", "The energy at a charge of +2 turns on whether one of its orbitals shifts with a band edge from r²SCAN to HSE06, so neither that nor its levels are settled. Whether a charge more positive than +1 is stable isn't known, since that turns on an energy that this method can't give.", "These numbers aren't settled, and are only for information. With the Fermi level at the valence-band top, the formation energy came out at −0.68 eV at a charge of +2. Counted from the valence-band top, the runs put the level (+2/+1) at 0.62 eV.", "O₂ is taken as no richer than at 1000 K and 1 bar, and all else is at 0 K. With the Fermi level less than 0.05 eV above the valence-band top, or less than 1.20 eV below the conduction-band bottom, its energy is below zero, so it would form until it had pushed the Fermi level back.", "The charge 0 is stable by only 0.06 eV, which is within this method's error, so it may not be stable at all. Only the nearest neighbours are listed, so longer bonds may be left out. In such a compound of Ti, HSE06's gap may be too wide as well as too narrow, and the levels' depths err with it. The edges' error also passes into the formation energies of charged states, and of those with a shallow or localised carrier.", "The remaining notes are on the crystal's structure and ground state.", "Another structure of this formula, one from the Materials Project in space group Cmmm, lies 9 meV per atom below the crystal."]}, "run_times": {"this_property": ["Our DFT code, r²SCAN single point (18 atoms, 48 k-points): 13 s on 4 vCPUs (AMD EPYC).", "Our DFT code, HSE06 single point (18 atoms, 48 k-points): 56 s on 16 vCPUs (AMD EPYC).", "Our DFT code, r²SCAN single point with band energies (18 atoms, 100 k-points, bands at 4 k-points): 22 s on 4 vCPUs (AMD EPYC).", "Our DFT code, r²SCAN DFPT Γ-point phonons, permittivity and Born charges with their ground state (18 atoms, 75 k-points, further k-points of its own for the field's response): 65 s on 16 vCPUs (AMD EPYC).", "pydefect, finite-size charge corrections, 37 runs: 2 to 3 s each on 4 vCPUs, summing to 90 s.", "Its runs, timed or not, include those on the perfect crystal, and any on an element, but not those behind its hull of competing phases."]}}